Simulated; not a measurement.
{"formula": "Nd3ReO7", "space_group": "Cmcm", "property": "dielectric response", "method": {"name": "r²SCAN finite displacements for the vibrations and the Born charges, by forces and Berry phases, and HSE06 perturbation theory for the electronic permittivity, at 0 K, in its magnetic order", "program": "our DFT code", "known_error": "In our tests of this method on magnetic insulators in which HSE06 gave a value, most of them with a U, the electronic permittivity was typically 5% from the measured one (12 crystals, whose mean errors reached 10%), and the static one typically 7% (15, many measured at room temperature, whose mean errors reached 21%), but no tested crystal had 4f in the core or had a moment on a 4d or 5d metal."}, "notes": ["Perturbation theory here doesn't take r²SCAN with spin, so the electronic permittivity is HSE06's, on the same structure.", "The indices and the reflectance, at normal incidence, hold well below the gap and above the vibrations, and the polarisability is by Clausius and Mossotti's relation. A single permittivity is a mean over directions, and the single index and the reflectance follow from the mean electronic permittivity. The principal indices are listed lowest first, and the birefringence is their spread.", "Tensors have x along a and y in the plane of a and b, and a Born tensor is that of the atom at its site's listed position, with a row for each direction of the field. An element's sites are numbered in the structure's order.", "The listed frequencies are harmonic, at Γ and transverse, with each degenerate set given once, and a negative one is imaginary. Stability away from Γ wasn't calculated.", "The values leave out spin–orbit coupling.", "The remaining notes are on the crystal's structure and ground state.", "Nd is calculated as trivalent, with its 4f electrons held in the core, so their moment and levels are left out. Its PAW file is pslibrary's, regenerated with an added f projector that was set by agreement with VASP.", "r²SCAN can choose the wrong magnetic order, or give one to a crystal that really has none."], "caution": "Some of these results are doubtful; see the notes after them.", "values": {"static_permittivity": null, "electronic_permittivity": 4.72, "ionic_permittivity": null, "refractive_index": 2.17, "principal_refractive_indices": [2.145, 2.158, 2.213], "birefringence": 0.069, "reflectance_below_the_gap": 0.137, "electronic_polarisability_Å3_per_formula_unit": 20.4, "static_permittivity_tensor": null, "electronic_permittivity_tensor": [[4.66, 0, 0], [0, 4.6, 0], [0, 0, 4.9]], "born_charges_e": [{"site": "Nd1", "mean": 4.21, "tensor": [[3.54, 0, 0], [0, 4.4, 0.02], [0, 0.3, 4.71]]}, {"site": "Nd2", "mean": 4.25, "tensor": [[4.94, 0.06, 0], [-0.19, 4.03, 0], [0, 0, 3.78]]}, {"site": "Re", "mean": 6.17, "tensor": [[6.17, 0, 0], [0, 6.8, 0.44], [0, -0.7, 5.55]]}, {"site": "O1", "mean": -2.61, "tensor": [[-1.68, 0, 0], [0, -1.35, 0], [0, 0, -4.8]]}, {"site": "O2", "mean": -2.86, "tensor": [[-2.93, -0.04, 0], [0.17, -3.05, 0], [0, 0, -2.61]]}, {"site": "O3", "mean": -2.64, "tensor": [[-3.01, 1.17, -0.24], [1.14, -2.95, 0.26], [-0.3, 0.21, -1.95]]}], "infrared_active_frequencies_cm-1": [-69, -64, 76, 96, 105, 119, 130, 139, 156, 191, 204, 213, 264, 264, 280, 283, 312, 334, 356, 383, 388, 434, 440, 477, 489, 497, 548, 561, 610], "permittivity_that_each_adds": null, "other_optical_frequencies_cm-1": [82, 95, 105, 108, 120, 140, 144, 150, 164, 170, 193, 216, 236, 271, 304, 311, 313, 346, 354, 361, 376, 389, 394, 403, 455, 464, 496, 497, 543, 561, 636, 664, 721, 771], "highest_polar_longitudinal_frequency_cm-1": 708}, "structure": {"cell": {"a": 10.906, "b": 7.416, "c": 7.639}, "sites": [["Nd", "4a", 0, 0, 0], ["Nd", "8g", 0.221, 0.3059, 0.25], ["Re", "4b", 0, 0.5, 0], ["O", "4c", 0, 0.4222, 0.25], ["O", "8g", 0.1309, 0.0249, 0.25], ["O", "16h", 0.1253, 0.3154, 0.5383]], "relaxed_in": "r²SCAN", "starting_structure": "a measured one from the Crystallography Open Database"}, "ground_state": {"method": "r²SCAN", "program": "our DFT code", "energy_above_hull_meV_per_atom": 40, "magnetic_order_without_4f_moments": "antiferromagnetic"}, "notes_on_the_results": {"notes": ["The static permittivity is too unsure to count as a result. A vibration at Γ is imaginary, at 69i cm⁻¹, so in r²SCAN the crystal would distort, unless zero-point motion or heat holds it. The ions' response holds only at a minimum. Moving the atoms along the vibration at 69i cm⁻¹ would lower the space group to Cmc2_1. From the electrons and the real vibrations alone, the static permittivity would be 25.6 along a, 25.0 along b and 16.9 along c, with a mean of 22.5. That leaves out a polar vibration that came out imaginary or at zero, so a real crystal's value may be far higher for a field along that vibration's dipole.", "The lowest optical vibration's kinetic energy is 87% Nd and 11% O, and the highest one's 100% O.", "By site, the lowest vibration's kinetic energy is 87% Nd1 and 11% O3.", "Where the gap without exact exchange is narrow or closed, as it is here, HSE06's electronic permittivity can be far off.", "Whether it has a gap depends on its magnetic state, since it is a metal in at least one other that was tried.", "The structure's symmetry forbids piezoelectricity.", "For comparison, the crystal was relaxed again and calculated wholly in PBEsol, with a U of 2.5 eV on Re. Its volume there is 1.6% smaller. Its gap on the k-mesh is then 0.73 eV. That gives a mean electronic permittivity of 5.78 and no firm static one, with the lowest vibration at 71i cm⁻¹. That relaxation, and any run in PBEsol with phonons or Berry phases, count in this record's times, but not in its values.", "The remaining notes are on the crystal's structure and ground state.", "Without a U, the gap in r²SCAN of a compound with moments on an open d shell can be several times too narrow.", "The ground state leaves out spin–orbit coupling, which is strong on Re, and can change or remove the moments, and with them the order and any gap."]}, "run_times": {"this_property": ["Our DFT code, r²SCAN finite-difference Γ-point phonons with their ground state (22 atoms, 128 k-points, spin-polarised): 32 min on 16 vCPUs (Intel Xeon).", "Our DFT code, r²SCAN single point with Berry-phase polarisation, 22 runs (22 atoms, 180 k-points, spin-polarised): 28 s to 2.3 min each on 16 vCPUs, summing to 30 min.", "Our DFT code, HSE06 single point (22 atoms, 36 k-points, spin-polarised): 9.4 min on 16 vCPUs (Intel Xeon).", "Our DFT code, HSE06 DFPT permittivity and Born charges with their ground state (22 atoms, 36 k-points, spin-polarised): 24 min on 32 vCPUs (Intel Xeon).", "Our DFT code, PBEsol+U single point, 4 runs (22 atoms, spin-polarised): from 10 s (16 k-points, light settings) to 27 s (36 k-points) on 4 vCPUs (AMD EPYC), summing to 73 s.", "Our DFT code, PBEsol+U single point (22 atoms, 128 k-points, spin-polarised): 21 s on 16 vCPUs (AMD EPYC).", "Our DFT code, PBEsol+U search for the lowest filling of the orbitals, 2 runs (22 atoms, 8 k-points, spin-polarised, light settings): 9 to 50 s each on 4 vCPUs (AMD EPYC).", "Our DFT code, PBEsol+U relaxation (22 atoms, 60 k-points, spin-polarised, 7 steps): 79 s on 16 vCPUs (AMD EPYC).", "Our DFT code, PBEsol+U single point with band energies, 2 runs (22 atoms, 128 k-points, spin-polarised): 21 s (bands at 10 k-points) and 39 s (bands at 114 k-points) on 16 vCPUs (AMD EPYC).", "Our DFT code, PBEsol+U DFPT Γ-point phonons, permittivity and Born charges with their ground state (22 atoms, 128 k-points, 512-point k-mesh for the field's response in a reduced basis, spin-polarised): 49 min on 32 vCPUs (Intel Xeon).", "Together these used 59 vCPU-hours."]}}